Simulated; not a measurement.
{"material": "Al₀.₆₈₇₅Ga₀.₃₁₂₅N/Al₀.₄₃₇₅Ga₀.₅₆₂₅N on AlN(0001)", "family": "junctions of wurtzite nitrides and oxides", "design": {"substrate": "AlN", "face": "0001", "first": "Al0.6875Ga0.3125N", "second": "Al0.4375Ga0.5625N"}, "junction": "Al₀.₆₈₇₅Ga₀.₃₁₂₅N/Al₀.₄₃₇₅Ga₀.₅₆₂₅N on AlN(0001)", "substrate": "AlN", "face": "0001", "method": "VASP. Each layer is strained to the substrate's lattice and relaxed in r²SCAN+rVV10. Its band edges are HSE06's, plus the shift that spin–orbit coupling gives the valence edge in r²SCAN. A superlattice of the two, relaxed in r²SCAN, lines them up. An alloy's conduction edge is the centre of its lowest unfolded valley.", "check_against_measurements": {"summary": "Against ten measured wurtzite junctions, all with GaN or ZnO as one side, changes in the barrier for holes were worse than predicting none. That comes from ScAlN on GaN, which missed a second-hand value (Jin et al., 2020, as quoted by Lonergan et al., 2026) by 0.79 eV. Our DFT code gives the same barrier within 0.01, and the cause is unchecked. Scandium was left out of these rules after that was seen. The other nine missed by 0.07 on average, where their measured barriers average only 0.11 and none is over 0.25, so they miss the bar too. Of four barriers for electrons, two came out at about half the measured value, and one at over twice it. Larger barriers are unchecked, and the gaps weren't scored.", "properties": {"barrier for electrons": {"bar": "missed, with only four measured junctions against the six needed, which were 0.18 eV off on barriers that average 0.33", "least_change_taken_as_resolved": "0.35 eV"}, "barrier for holes": {"bar": "missed, with an error in a change of 0.25 eV, or 0.09 without one junction with scandium, where predicting no change has 0.17 and the bar is half of that", "least_change_taken_as_resolved": "0.35 eV"}}, "failed": {"barrier for holes, counting one junction with scandium, which was then left out of the family": "an error in a change of 0.25 eV, against a bar of 0.09 and 0.17 for predicting no change"}}, "limits": "The atoms are at rest and the interfaces abrupt. Each layer is taken as coherent and uniform, whether or not it could be grown so. This method's gaps are mostly too small, by up to about 0.3 eV in cubic III–V compounds, 0.5 in cubic II–VI ones and 0.9 in ZnO, so it can close a narrow gap that is really open. On this polar face the layers' polarisation gives them fields. The barriers are the steps at the interfaces, without those. An alloy's small cell can split its top valence bands without any strain, which lifts its valence edge. The small cell also mixes the valleys, so the conduction edge can lie 0.3 eV above the cell's lowest level, and is then uncertain by about 0.1. The line-up is the mean over two cuts of the alloy's cell, of which the first is shown.", "definition": "A barrier is the step in energy that a carrier meets in passing from the first layer into the second, as the mean of the superlattice's two interfaces. For electrons it is the second layer's conduction edge less the first's, and for holes the first layer's valence edge less the second's.", "barriers_eV": {"HSE06": {"electrons": -0.343, "holes": -0.19}, "HSE06 with spin–orbit coupling": {"electrons": -0.343, "holes": -0.19}}, "alignment_as_calculated": "of type I, with both carriers in the second layer, though its smaller barrier is near enough to zero for the method's error to change the type", "fields_along_0001_in_the_superlattices_layers_MV_per_cm": [1.1, -1.8], "first_layer": {"material": "Al0.6875Ga0.3125N", "cell": "one special quasirandom structure of 32 atoms", "unstrained_a_by_Vegards_law_A": 3.127, "mean_strain_in_plane_percent": -0.8, "strain_along_growth_axis_percent": 0.57, "mean_tensile_stress_in_plane_GPa": -3.7, "mean_bond_lengths_A": {"Al–N": 1.884, "Ga–N": 1.934}, "band_gap_eV": {"HSE06": 4.799, "HSE06 with spin–orbit coupling": 4.797}, "HSE06_valleys_above_conduction_edge_eV": {"Γ": [0.0], "U": [1.1, 1.11, 1.1], "K": [1.39], "M": [1.96, 2.02, 1.96]}, "r2SCAN_splitting_of_top_two_valence_bands_by_strain_and_the_cells_low_symmetry_eV": 0.019, "structure_before_relaxing": {"cell_A": [[6.204, 0.0, 0.0], [-3.102, 5.373, 0.0], [0.0, 0.0, 10.121]], "symbols": ["Al", "N", "Al", "N", "Al", "N", "Ga", "N", "Al", "N", "Al", "N", "Al", "N", "Ga", "N", "Al", "N", "Ga", "N", "Al", "N", "Ga", "N", "Ga", "N", "Al", "N", "Al", "N", "Al", "N"], "positions_A": [[-0.0, 1.791, 1.265], [-0.0, 1.791, 3.163], [1.551, 0.895, 3.795], [1.551, 0.895, 0.633], [-0.0, 1.791, 6.325], [-0.0, 1.791, 8.223], [1.551, 0.895, 8.856], [1.551, 0.895, 5.693], [-1.551, 4.477, 1.265], [-1.551, 4.477, 3.163], [-0.0, 3.582, 3.795], [-0.0, 3.582, 0.633], [-1.551, 4.477, 6.325], [-1.551, 4.477, 8.223], [-0.0, 3.582, 8.856], [-0.0, 3.582, 5.693], [3.102, 1.791, 1.265], [3.102, 1.791, 3.163], [4.653, 0.895, 3.795], [4.653, 0.895, 0.633], [3.102, 1.791, 6.325], [3.102, 1.791, 8.223], [4.653, 0.895, 8.856], [4.653, 0.895, 5.693], [1.551, 4.477, 1.265], [1.551, 4.477, 3.163], [3.102, 3.582, 3.795], [3.102, 3.582, 0.633], [1.551, 4.477, 6.325], [1.551, 4.477, 8.223], [3.102, 3.582, 8.856], [3.102, 3.582, 5.693]]}, "structure_after_relaxing": {"cell_A": [[6.204, 0.0, 0.0], [-3.102, 5.373, 0.0], [0.0, 0.0, 10.129]], "symbols": ["Al", "N", "Al", "N", "Al", "N", "Ga", "N", "Al", "N", "Al", "N", "Al", "N", "Ga", "N", "Al", "N", "Ga", "N", "Al", "N", "Ga", "N", "Ga", "N", "Al", "N", "Al", "N", "Al", "N"], "positions_A": [[0.004, 1.792, 1.281], [0.033, 1.812, 3.172], [1.553, 0.895, 3.788], [1.551, 0.893, 0.696], [0.008, 1.793, 6.298], [0.006, 1.79, 8.177], [1.551, 0.892, 8.864], [1.554, 0.895, 5.687], [-1.556, 4.474, 1.279], [-1.554, 4.476, 3.183], [-0.007, 3.581, 3.801], [-0.036, 3.563, 0.673], [-1.554, 4.478, 6.296], [-1.586, 4.461, 8.188], [-0.005, 3.582, 8.852], [-0.002, 3.583, 5.697], [3.099, 1.799, 1.268], [3.068, 1.815, 3.16], [4.65, 0.903, 3.81], [4.655, 0.934, 0.679], [3.094, 1.796, 6.312], [3.096, 1.83, 8.2], [4.653, 0.898, 8.85], [4.65, 0.896, 5.758], [1.558, 4.471, 1.275], [1.553, 4.438, 3.221], [3.108, 3.579, 3.804], [3.141, 3.563, 0.614], [1.553, 4.468, 6.309], [1.584, 4.455, 8.205], [3.106, 3.581, 8.846], [3.104, 3.58, 5.693]]}}, "second_layer": {"material": "Al0.4375Ga0.5625N", "cell": "one special quasirandom structure of 32 atoms", "unstrained_a_by_Vegards_law_A": 3.147, "mean_strain_in_plane_percent": -1.43, "strain_along_growth_axis_percent": 0.86, "mean_tensile_stress_in_plane_GPa": -6.8, "mean_bond_lengths_A": {"Al–N": 1.88, "Ga–N": 1.931}, "band_gap_eV": {"HSE06": 4.265, "HSE06 with spin–orbit coupling": 4.265}, "HSE06_valleys_above_conduction_edge_eV": {"Γ": [0.0], "U": [1.43, 1.43, 1.43], "K": [1.84], "M": [2.42, 2.45, 2.43]}, "r2SCAN_splitting_of_top_two_valence_bands_by_strain_and_the_cells_low_symmetry_eV": 0.019, "structure_before_relaxing": {"cell_A": [[6.204, 0.0, 0.0], [-3.102, 5.373, 0.0], [0.0, 0.0, 10.266]], "symbols": ["Al", "N", "Al", "N", "Ga", "N", "Ga", "N", "Al", "N", "Al", "N", "Ga", "N", "Ga", "N", "Ga", "N", "Ga", "N", "Al", "N", "Ga", "N", "Ga", "N", "Al", "N", "Ga", "N", "Al", "N"], "positions_A": [[-0.0, 1.791, 1.283], [-0.0, 1.791, 3.208], [1.551, 0.895, 3.85], [1.551, 0.895, 0.642], [-0.0, 1.791, 6.416], [-0.0, 1.791, 8.341], [1.551, 0.895, 8.983], [1.551, 0.895, 5.775], [-1.551, 4.477, 1.283], [-1.551, 4.477, 3.208], [-0.0, 3.582, 3.85], [-0.0, 3.582, 0.642], [-1.551, 4.477, 6.416], [-1.551, 4.477, 8.341], [-0.0, 3.582, 8.983], [-0.0, 3.582, 5.775], [3.102, 1.791, 1.283], [3.102, 1.791, 3.208], [4.653, 0.895, 3.85], [4.653, 0.895, 0.642], [3.102, 1.791, 6.416], [3.102, 1.791, 8.341], [4.653, 0.895, 8.983], [4.653, 0.895, 5.775], [1.551, 4.477, 1.283], [1.551, 4.477, 3.208], [3.102, 3.582, 3.85], [3.102, 3.582, 0.642], [1.551, 4.477, 6.416], [1.551, 4.477, 8.341], [3.102, 3.582, 8.983], [3.102, 3.582, 5.775]]}, "structure_after_relaxing": {"cell_A": [[6.204, 0.0, 0.0], [-3.102, 5.373, 0.0], [0.0, 0.0, 10.266]], "symbols": ["Al", "N", "Al", "N", "Ga", "N", "Ga", "N", "Al", "N", "Al", "N", "Ga", "N", "Ga", "N", "Ga", "N", "Ga", "N", "Al", "N", "Ga", "N", "Ga", "N", "Al", "N", "Ga", "N", "Al", "N"], "positions_A": [[0.005, 1.791, 1.303], [0.034, 1.807, 3.194], [1.549, 0.892, 3.833], [1.519, 0.875, 0.686], [0.009, 1.795, 6.4], [0.004, 1.795, 8.335], [1.555, 0.895, 8.999], [1.586, 0.912, 5.727], [-1.558, 4.476, 1.301], [-1.557, 4.477, 3.206], [-0.006, 3.58, 3.819], [-0.035, 3.564, 0.699], [-1.551, 4.477, 6.401], [-1.583, 4.459, 8.347], [-0.006, 3.583, 9.014], [-0.003, 3.583, 5.703], [3.1, 1.8, 1.299], [3.069, 1.814, 3.239], [4.655, 0.899, 3.855], [4.686, 0.917, 0.667], [3.093, 1.796, 6.402], [3.094, 1.831, 8.302], [4.646, 0.901, 8.983], [4.619, 0.913, 5.798], [1.562, 4.473, 1.297], [1.558, 4.439, 3.243], [3.109, 3.583, 3.849], [3.141, 3.601, 0.603], [1.551, 4.466, 6.41], [1.579, 4.454, 8.363], [3.105, 3.577, 8.979], [3.104, 3.543, 5.734]]}}, "superlattice_before_relaxing": {"cell_A": [[6.204, 0.0, 0.0], [-3.102, 5.373, 0.0], [0.0, 0.0, 30.593]], "symbols": ["Al", "N", "Al", "N", "Al", "N", "Ga", "N", "Al", "N", "Al", "N", "Al", "N", "Ga", "N", "Al", "N", "Ga", "N", "Al", "N", "Ga", "N", "Ga", "N", "Al", "N", "Al", "N", "Al", "N", "Al", "N", "Al", "N", "Al", "N", "Al", "N", "Al", "N", "Ga", "N", "Ga", "N", "Al", "N", "Al", "N", "Al", "N", "Ga", "N", "Ga", "N", "Al", "N", "Al", "N", "Ga", "N", "Ga", "N", "Ga", "N", "Ga", "N", "Al", "N", "Ga", "N", "Ga", "N", "Al", "N", "Ga", "N", "Al", "N", "Al", "N", "Al", "N", "Al", "N", "Al", "N", "Ga", "N", "Ga", "N", "Ga", "N", "Al", "N"], "positions_A": [[0.004, 1.792, 1.281], [0.033, 1.812, 3.172], [1.553, 0.895, 3.788], [1.551, 0.893, 0.696], [0.008, 1.793, 6.298], [0.006, 1.79, 8.177], [1.551, 0.892, 8.864], [1.554, 0.895, 5.687], [-1.556, 4.474, 1.279], [-1.554, 4.476, 3.183], [-0.007, 3.581, 3.801], [-0.036, 3.563, 0.673], [-1.554, 4.478, 6.296], [-1.586, 4.461, 8.188], [-0.005, 3.582, 8.852], [-0.002, 3.583, 5.697], [3.099, 1.799, 1.268], [3.068, 1.815, 3.16], [4.65, 0.903, 3.81], [4.655, 0.934, 0.679], [3.094, 1.796, 6.312], [3.096, 1.83, 8.2], [4.653, 0.898, 8.85], [4.65, 0.896, 5.758], [1.558, 4.471, 1.275], [1.553, 4.438, 3.221], [3.108, 3.579, 3.804], [3.141, 3.563, 0.614], [1.553, 4.468, 6.309], [1.584, 4.455, 8.205], [3.106, 3.581, 8.846], [3.104, 3.58, 5.693], [0.004, 1.792, 11.411], [0.033, 1.812, 13.301], [1.553, 0.895, 13.918], [1.551, 0.893, 10.826], [-1.556, 4.474, 11.408], [-1.554, 4.476, 13.312], [-0.007, 3.581, 13.93], [-0.036, 3.563, 10.803], [3.099, 1.799, 11.397], [3.068, 1.815, 13.289], [4.65, 0.903, 13.939], [4.655, 0.934, 10.808], [1.558, 4.471, 11.405], [1.553, 4.438, 13.35], [3.108, 3.579, 13.933], [3.141, 3.563, 10.744], [0.005, 1.791, 16.497], [0.034, 1.807, 18.388], [1.549, 0.892, 19.027], [1.519, 0.875, 15.88], [0.009, 1.795, 21.594], [0.004, 1.795, 23.529], [1.555, 0.895, 24.193], [1.586, 0.912, 20.921], [-1.558, 4.476, 16.495], [-1.557, 4.477, 18.4], [-0.006, 3.58, 19.013], [-0.035, 3.564, 15.892], [-1.551, 4.477, 21.594], [-1.583, 4.459, 23.541], [-0.006, 3.583, 24.208], [-0.003, 3.583, 20.897], [3.1, 1.8, 16.492], [3.069, 1.814, 18.432], [4.655, 0.899, 19.049], [4.686, 0.917, 15.86], [3.093, 1.796, 21.596], [3.094, 1.831, 23.496], [4.646, 0.901, 24.177], [4.619, 0.913, 20.992], [1.562, 4.473, 16.491], [1.558, 4.439, 18.437], [3.109, 3.583, 19.043], [3.141, 3.601, 15.797], [1.551, 4.466, 21.604], [1.579, 4.454, 23.556], [3.105, 3.577, 24.173], [3.104, 3.543, 20.927], [0.005, 1.791, 26.763], [0.034, 1.807, 28.654], [1.549, 0.892, 29.293], [1.519, 0.875, 26.146], [-1.558, 4.476, 26.761], [-1.557, 4.477, 28.666], [-0.006, 3.58, 29.279], [-0.035, 3.564, 26.159], [3.1, 1.8, 26.758], [3.069, 1.814, 28.698], [4.655, 0.899, 29.315], [4.686, 0.917, 26.126], [1.562, 4.473, 26.757], [1.558, 4.439, 28.703], [3.109, 3.583, 29.309], [3.141, 3.601, 26.063]]}, "superlattice_after_relaxing": {"cell_A": [[6.204, 0.0, 0.0], [-3.102, 5.373, 0.0], [0.0, 0.0, 30.593]], "symbols": ["Al", "N", "Al", "N", "Al", "N", "Ga", "N", "Al", "N", "Al", "N", "Al", "N", "Ga", "N", "Al", "N", "Ga", "N", "Al", "N", "Ga", "N", "Ga", "N", "Al", "N", "Al", "N", "Al", "N", "Al", "N", "Al", "N", "Al", "N", "Al", "N", "Al", "N", "Ga", "N", "Ga", "N", "Al", "N", "Al", "N", "Al", "N", "Ga", "N", "Ga", "N", "Al", "N", "Al", "N", "Ga", "N", "Ga", "N", "Ga", "N", "Ga", "N", "Al", "N", "Ga", "N", "Ga", "N", "Al", "N", "Ga", "N", "Al", "N", "Al", "N", "Al", "N", "Al", "N", "Al", "N", "Ga", "N", "Ga", "N", "Ga", "N", "Al", "N"], "positions_A": [[0.01, 1.796, 1.258], [0.037, 1.815, 3.151], [1.552, 0.895, 3.778], [1.548, 0.892, 0.629], [0.007, 1.793, 6.292], [0.005, 1.79, 8.172], [1.552, 0.892, 8.861], [1.553, 0.894, 5.677], [-1.55, 4.479, 1.255], [-1.55, 4.478, 3.162], [-0.008, 3.581, 3.792], [-0.041, 3.561, 0.608], [-1.555, 4.477, 6.29], [-1.586, 4.46, 8.182], [-0.005, 3.582, 8.851], [-0.003, 3.583, 5.688], [3.091, 1.795, 1.252], [3.063, 1.814, 3.144], [4.651, 0.904, 3.792], [4.655, 0.935, 0.685], [3.095, 1.796, 6.303], [3.097, 1.83, 8.193], [4.652, 0.897, 8.851], [4.65, 0.896, 5.744], [1.548, 4.465, 1.261], [1.549, 4.436, 3.206], [3.109, 3.58, 3.785], [3.141, 3.565, 0.619], [1.554, 4.469, 6.301], [1.586, 4.455, 8.199], [3.106, 3.581, 8.846], [3.104, 3.58, 5.678], [0.005, 1.792, 11.414], [0.036, 1.813, 13.302], [1.548, 0.891, 13.93], [1.551, 0.892, 10.825], [-1.556, 4.474, 11.41], [-1.552, 4.476, 13.312], [-0.012, 3.577, 13.945], [-0.036, 3.562, 10.802], [3.098, 1.797, 11.407], [3.065, 1.813, 13.303], [4.655, 0.904, 13.948], [4.654, 0.934, 10.812], [1.557, 4.469, 11.414], [1.55, 4.435, 13.364], [3.112, 3.581, 13.94], [3.14, 3.561, 10.746], [0.013, 1.795, 16.487], [0.04, 1.81, 18.386], [1.55, 0.892, 19.029], [1.516, 0.872, 15.833], [0.009, 1.795, 21.598], [0.004, 1.795, 23.539], [1.555, 0.896, 24.201], [1.586, 0.912, 20.927], [-1.55, 4.479, 16.484], [-1.552, 4.48, 18.397], [-0.006, 3.581, 19.016], [-0.039, 3.561, 15.845], [-1.552, 4.477, 21.597], [-1.584, 4.46, 23.55], [-0.005, 3.584, 24.212], [-0.002, 3.583, 20.904], [3.09, 1.794, 16.494], [3.067, 1.812, 18.437], [4.658, 0.9, 19.044], [4.687, 0.917, 15.89], [3.094, 1.797, 21.598], [3.096, 1.832, 23.505], [4.646, 0.901, 24.189], [4.62, 0.914, 20.995], [1.552, 4.466, 16.491], [1.555, 4.438, 18.442], [3.111, 3.584, 19.037], [3.142, 3.6, 15.824], [1.553, 4.467, 21.605], [1.581, 4.455, 23.565], [3.105, 3.577, 24.183], [3.106, 3.543, 20.928], [0.006, 1.793, 26.774], [0.038, 1.81, 28.669], [1.545, 0.89, 29.315], [1.52, 0.876, 26.16], [-1.556, 4.477, 26.772], [-1.555, 4.479, 28.68], [-0.011, 3.579, 29.306], [-0.035, 3.564, 26.17], [3.099, 1.8, 26.777], [3.067, 1.813, 28.725], [4.66, 0.903, 29.332], [4.686, 0.918, 26.146], [1.56, 4.472, 26.774], [1.555, 4.438, 28.731], [3.113, 3.586, 29.326], [3.141, 3.601, 26.08]]}, "run_times": ["r²SCAN+rVV10 relaxation of a strained layer in VASP, 2 runs (32 atoms): 1,155 to 1,383 s each on 16 vCPUs (AMD EPYC, Intel Xeon).", "r²SCAN and HSE06 levels of a strained layer in VASP, 2 runs (32 atoms): 995 to 2,197 s each on 16 vCPUs (AMD EPYC).", "r²SCAN levels of a strained layer, without and with spin–orbit coupling, in VASP, 2 runs (32 atoms): 772 to 943 s each on 16 vCPUs (AMD EPYC, Intel Xeon).", "r²SCAN relaxation of the superlattice in VASP, 2 runs (96 atoms): 849 to 856 s each on 60 vCPUs (AMD EPYC, Intel Xeon)."]}